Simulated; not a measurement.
{"formula": "Y2MnAl3", "space_group": "R-3m", "property": "relaxed structure and formation energy", "method": {"name": "r²SCAN", "program": "dft", "known_error": "On magnetic metals in our tests, it missed measured formation enthalpies by 0.08 eV per atom and volumes by 2% on average. Its competing phases and elements may have used one too. Put on one zero, their energies agreed within 0.13 meV per atom in nine of ten, but about one magnetic run in fifty ended in another state."}, "notes": ["A learned potential took the relaxation's first steps, and DFT finished it. No distortion of lower symmetry was looked for, except any that an order of spins or orbitals brings, so the crystal may be unstable against one.", "The hull is built from a list of measured and predicted phases of these elements, in the same method. Most of those were relaxed by a learned potential and then loosely by DFT, which in a few left the potential's cell as it was.", "In our tests the cohesive energies of 22 transition metals missed by 0.4 eV per atom on average, and a compound carries its elements' errors in proportion.", "The states at the Fermi level are averaged over about 0.1 eV.", "The formation energy is relative to hcp Y (ferromagnetic in r²SCAN, unlike the real metal; the moments lower that metal by about 40 meV per Y atom), antiferromagnetic δ-Mn (lower in r²SCAN than its usual form) and fcc Al.", "r²SCAN can give a metal moments that are too large, or that the real one lacks, and can choose the wrong order."], "structure": {"cell": {"a": 5.599, "c": 13.337}, "sites": [["Y", "6c", 0, 0, 0.3745], ["Mn", "3a", 0, 0, 0], ["Al", "9d", 0.5, 0, 0.5]], "relaxed_in": "r²SCAN", "before_relaxation": {"source": "a calculated one, made by putting other elements into a structure from the Materials Project or the Crystallography Open Database and relaxing it with the learned potential PET-OMat", "space_group": "R-3m", "cell": {"a": 5.594, "c": 13.234}, "sites": [["Y", "6c", 0, 0, 0.3735], ["Mn", "3a", 0, 0, 0], ["Al", "9d", 0.5, 0, 0.5]]}}, "values": {"formation_energy_eV_per_atom": -0.507, "energy_above_hull_meV_per_atom": 0, "cohesive_energy_eV_per_atom": 4.21, "band_gap_eV": 0.0, "states_at_fermi_level_per_eV_per_atom": 0.52, "unenhanced_sommerfeld_coefficient_mJ_per_K2_per_mol_of_atoms": 1.24, "density_g_per_cm3": 4.32, "volume_Å3_per_atom": 20.11, "magnetic_order": "ferromagnetic", "kind_of_order_is_decided_in_this_method": true, "net_moment_μB_per_formula_unit": 3.55, "dimensions_of_bonding": 3, "is_polar": false, "nearest_neighbours_Å": {"Mn–Al": 2.75, "Y–Al": 3.21}, "neighbours": {"Y": "9 Al (3 at 3.21 and 6 at 3.26 Å), 3 Mn at 3.28 Å and 4 Y (1 at 3.35 and 3 at 3.41 Å)", "Mn": "6 Al at 2.75 Å and 6 Y at 3.28 Å [icosahedron]", "Al": "2 Mn at 2.75 Å, 4 Al at 2.80 Å and 6 Y (2 at 3.21 and 4 at 3.26 Å) [icosahedron]"}, "lowest_mixture_of_other_formulas": [{"formula": "YAl2", "space_group": "Fd-3m", "share_of_atoms": 0.5, "formation_energy_eV_per_atom": -0.581, "structure_is_from": "the Materials Project"}, {"formula": "YMnAl", "space_group": "Imma", "share_of_atoms": 0.5, "formation_energy_eV_per_atom": -0.382, "structure_is_from": "the Materials Project"}], "energy_above_that_mixture_meV_per_atom": -26}, "notes_on_the_results": {"notes": ["Another structure of this formula, one from Alexandria in space group P6_3/mmc, lies 2 meV per atom above the crystal, which counts as a tie, and has nearly the same volume.", "The relaxed crystal is itself among the listed phases, one from Alexandria."]}, "run_times": {"relaxation_and_ground_state": ["The learned potential PET-OMat, first guess at the structure, which DFT may not use (6 atoms): 12 s on 4 vCPUs (Intel Xeon).", "r²SCAN single point, 13 runs (spin-polarised): from 4 s (6 atoms, 80 k-points) to 6.9 min (24 atoms, 256 k-points) on 4 vCPUs, summing to 12 min.", "r²SCAN relaxation, 2 runs (spin-polarised): 19 s (6 atoms, 7×7×7 k-mesh, 5 steps) and 29 s (12 atoms, 160 k-points, 4 steps) on 4 vCPUs.", "r²SCAN relaxation (24 atoms, 96 k-points, spin-polarised, 4 steps): 29 s on 16 vCPUs (AMD EPYC).", "r²SCAN relaxation (12 atoms, 405 k-points, spin-polarised, 3 steps): 3 s on one H100 GPU.", "r²SCAN single point with band energies (6 atoms, 1,024 k-points, bands at 189 k-points, spin-polarised): 15 s on 16 vCPUs (AMD EPYC).", "Together these used 63 vCPU-minutes and 3 s of an H100."]}}